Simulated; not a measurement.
{"formula": "CaPtSi", "space_group": "P2_1/c", "property": "vacancy", "of": {"defect": "Pt vacancy", "charge": 0}, "method": {"name": "r²SCAN supercell, relaxed in a fixed cell", "program": "dft", "known_error": "In 25 pure metals the vacancy's energy was 0.3 eV from the measured one on average and up to 1.1 eV off; no alloy or metallic compound was checked, and of magnetic compounds only two oxides, whose O vacancies were 0.3 and 0.9 eV too high."}, "notes": ["It is in a supercell of 48 atoms that repeats every 9.7 Å.", "In the compound the chemical potential of Pt is at most its element's, and wherever it is lower, the vacancy costs less by as much.", "The values leave out spin–orbit coupling.", "The remaining notes are on the crystal's structure and ground state.", "A real form can lie above another if it is made at high pressure or temperature. DFT can also misrank two forms, as r²SCAN puts rutile above anatase, and hcp Co above bcc."], "values": {"formation_energy_with_its_atom_put_in_its_element_eV": 2.91, "the_same_with_no_atom_moved_eV": 3.09, "element_as": "fcc Pt (space group Fm-3m)", "change_of_net_moment_muB": 0.0}, "structure": {"cell": {"a": 5.935, "b": 5.9, "c": 7.699, "beta": 117.79}, "sites": [["Ca", "4e", 0.2039, 0.1299, 0.3868], ["Pt", "4e", 0.3759, 0.6078, 0.3095], ["Si", "4e", 0.2381, 0.6221, 0.5556]], "relaxed_in": "r²SCAN", "starting_structure": "a calculated one from the Materials Project"}, "ground_state": {"method": "r²SCAN", "program": "dft", "energy_above_hull_meV_per_atom": 23, "magnetic_order": "none"}, "notes_on_the_results": {"notes": ["Relaxing moves the nearest atoms: 3 Si by between 0.08 Å inwards and 0.08 Å outwards.", "A learned potential (PET-OMat) gave DFT its first guess, and found no other low minimum by pushing the atoms around this vacancy.", "The remaining notes are on the crystal's structure and ground state.", "The crystal lies 23 meV per atom above another structure of this formula, one from the Materials Project in space group P2_13."]}, "run_times": {"this_property": ["The learned potential PET-OMat, relaxations of a supercell with a vacancy (47 atoms, 1 defect position): 26 s on 16 vCPUs (Intel Xeon).", "r²SCAN relaxation in a fixed cell, 2 runs (18 k-points): 64 s (48 atoms, 4 steps) and 70 s (47 atoms, 6 steps) on 16 vCPUs (Intel Xeon).", "r²SCAN single point, 4 runs (47 atoms): from 41 s (18 k-points) to 4.5 min (160 k-points) on 16 vCPUs (Intel Xeon), summing to 8.3 min.", "r²SCAN single point, 2 runs (12 atoms): 15 s (72 k-points) and 52 s (640 k-points) on 4 vCPUs.", "Together these used 3.0 vCPU-hours.", "Its runs, timed or not, include those on the perfect crystal, but not any shared ones behind its element's energy."]}}